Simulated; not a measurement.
{"material": "amorphous As₄₅Ge₂₀Se₃₅", "nominal_atomic_percent": {"As": 45.0, "Ge": 20.0, "Se": 35.0}, "how_its_cells_were_made": "A learned potential (a NEP) cooled 6 melts of about 100 atoms (starting temperature 1200 K) at 0.7 K/ps, under 0.3 GPa, and another, PET-MAD, annealed them. VASP, in r²SCAN+rVV10 without spin, then relaxed each glass's atoms and volume at 0 K. The melts were cooled under a load, which was chosen to bring six trial glasses near their measured densities. So fast a quench leaves more disorder than a real glass has, and the composition may really crystallise or unmix.", "cell": "Number 6 of 6. One cell's values scatter about the glass's.", "atoms_in_the_cell": {"As": 46, "Ge": 20, "Se": 36}, "structure": {"method": "A learned potential's quench, last relaxed in r²SCAN+rVV10 by our DFT code.", "cubic_cell_side_angstrom": 14.017, "positions_angstrom": {"As": [[8.57, 0.19, 3.42], [12.62, 6.41, 6.49], [7.02, 13.67, 8.86], [10.34, 11.53, 1.58], [0.23, 8.87, 10.38], [6.58, 11.6, 2.02], [0.36, 12.78, 10.94], [10.57, 7.41, 13.62], [7.92, 5.77, 6.48], [7.01, 13.79, 5.22], [11.81, 6.11, 11.85], [5.17, 0.56, 7.45], [13.94, 6.59, 13.1], [0.97, 3.8, 7.58], [13.25, 1.35, 10.54], [4.56, 7.0, 7.38], [8.29, 10.84, 0.36], [12.13, 7.69, 9.92], [1.71, 9.53, 13.86], [7.03, 2.28, 11.94], [7.78, 7.84, 7.91], [7.69, 0.56, 13.73], [1.09, 0.39, 13.79], [5.22, 7.55, 9.81], [3.14, 9.6, 11.83], [2.95, 11.21, 1.21], [4.98, 9.86, 1.3], [4.53, 2.12, 9.22], [6.08, 11.39, 9.32], [6.15, 3.22, 0.06], [8.5, 12.88, 6.97], [9.22, 7.12, 9.81], [12.86, 2.55, 7.44], [6.92, 1.97, 6.35], [5.38, 8.7, 5.31], [12.68, 8.15, 0.7], [5.38, 5.55, 13.67], [5.43, 9.46, 12.8], [9.68, 12.04, 3.86], [8.22, 12.47, 12.5], [7.62, 10.66, 4.1], [8.26, 8.5, 3.11], [0.69, 5.43, 5.65], [3.33, 7.14, 11.34], [10.55, 9.15, 2.2], [4.29, 10.8, 5.01]], "Ge": [[0.03, 11.14, 12.84], [12.28, 6.12, 2.01], [13.72, 1.88, 5.22], [1.61, 12.66, 6.26], [13.25, 11.85, 8.93], [5.57, 2.99, 4.56], [9.31, 7.33, 5.06], [11.67, 6.94, 4.34], [5.94, 11.7, 11.8], [4.48, 7.9, 3.15], [7.91, 5.73, 11.37], [2.8, 13.12, 10.32], [5.15, 5.69, 2.13], [1.61, 6.99, 9.62], [2.39, 10.4, 3.54], [11.38, 0.0, 12.82], [10.28, 1.28, 4.81], [11.36, 4.32, 6.58], [11.01, 9.74, 10.68], [3.33, 2.42, 1.8]], "Se": [[6.91, 4.6, 3.35], [11.71, 10.52, 12.81], [10.08, 0.69, 7.13], [1.32, 1.18, 2.01], [7.47, 6.75, 13.49], [10.2, 3.66, 4.55], [13.36, 13.27, 7.13], [9.46, 4.64, 8.02], [3.78, 11.63, 8.71], [13.76, 12.67, 0.69], [0.51, 11.54, 4.3], [10.96, 1.12, 10.53], [13.24, 1.85, 12.95], [2.27, 7.55, 7.41], [14.01, 4.92, 0.8], [4.93, 1.25, 3.06], [9.58, 9.0, 6.78], [11.98, 9.31, 4.13], [9.01, 3.65, 11.76], [3.04, 4.64, 2.62], [10.93, 11.64, 9.28], [9.87, 1.22, 0.36], [4.25, 13.35, 12.21], [3.69, 4.13, 5.48], [3.9, 2.52, 13.54], [12.33, 0.48, 3.91], [0.28, 9.9, 8.22], [2.29, 1.27, 9.44], [10.19, 5.49, 1.07], [2.11, 8.02, 3.13], [13.97, 3.87, 3.95], [8.72, 9.25, 10.93], [4.45, 4.12, 7.78], [1.86, 1.0, 5.38], [0.26, 5.0, 9.57], [5.9, 5.25, 10.23]]}}, "density": {"method": "The volume that VASP's r²SCAN+rVV10 gave after the learned potential's quench.", "known_error": "It was about 4% under the measured density in 32 chalcogenide glasses and films.", "g_per_cm3": 4.67}, "thermal_conductivity": {"method": "Calculated by the harmonic theory of Allen and Feldman, in r²SCAN+rVV10 without spin, by our plane-wave PAW DFT code. That relaxed the cell's atoms again at its volume, to 0.003 eV/Å, and found its force constants by perturbation theory, at 300 eV and Γ. They were interpolated to 4×4×4 wavevectors, with the long-ranged forces of the Born charges. A mode's diffusivity sums its couplings to the others by the heat flux, and we gave that sum's delta function a Gaussian's standard deviation of 0.43 meV, which is four spacings of the lower half of the modes. The modes have Bose–Einstein statistics, and the structure is frozen at every temperature. Anharmonicity, the long free paths of sound waves, any electrons' heat and a film's interfaces are left out.", "known_error": "It usually reads low, and it failed its check on changes. For about 35 chalcogenide glasses and films at room temperature, it gave a median of about 0.75 of the measured value, and 0.6 to 1.15 for eight in ten. Most bulk selenides read about 0.7, as did Ge₂Sb₂Te₅, the best-measured film, while one laboratory's films and two Te-rich glasses mostly read high. It followed the changes among bulk Ge–Ga–Se glasses, but among like tellurides it did worse than assuming none. Other temperatures are unchecked, and many such glasses soften or crystallise below 600 K.", "at_300_k_w_per_m_k": 0.177, "along_x_y_and_z_at_300_k_w_per_m_k": [0.165, 0.183, 0.184], "by_temperature_w_per_m_k": {"100 K": 0.159, "150 K": 0.169, "200 K": 0.173, "250 K": 0.176, "300 K": 0.177, "400 K": 0.178, "500 K": 0.179, "600 K": 0.179}}, "dielectric_response": {"method": "Perturbation theory in r²SCAN+rVV10 by our DFT code, on one shifted k-point, with the ions' part from the harmonic modes at Γ. One soft mode can dominate that part in a cell.", "known_error": "These weren't checked against measurements, and defect levels in a quenched cell's gap can inflate them. In 99 chalcogenide cells the electronic constant was a median 6% above that of a method in VASP, and the static one 9%. In this cell, the program warned that the k-points may be too few for this response.", "electronic_dielectric_constant": 12.3, "static_dielectric_constant": 16.9, "mean_born_charges_e": {"As": 0.21, "Ge": 2.09, "Se": -1.43}}, "run_times": ["r²SCAN+rVV10 relaxation, perturbation theory with a field and Allen–Feldman sums in our DFT code (102 atoms): 1,001 s on 16 vCPUs (AMD EPYC)."]}